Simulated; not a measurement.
{"formula": "TiPtZn2", "space_group": "F-43m", "property": "Bader charges", "method": {"name": "r²SCAN, with Bader's analysis of the density", "program": "our DFT code", "known_error": "In our tests on over 100 crystals, our DFT code's and VASP's mean charges of an element differed by 0.01 e in the median, and by about 0.3 e at most, in perchlorates, where our DFT code's match a calculation with all the electrons."}, "notes": ["Sites are numbered by element in the order of the structure's list, and are given only where an element's atoms differ by 0.05 e or more.", "A Bader charge is not an oxidation state: in a salt it's usually smaller, and in an alloy it also counts how the atoms share the space.", "Our own script averages the atoms' charges, and gives any maximum of the density on a bond between two like atoms of a non-metal or metalloid to those atoms.", "Electrons between the atoms, as in an electride, count as an atom's unless the density has a maximum there.", "The values leave out spin–orbit coupling."], "values": {"mean_charges_e": {"Ti": 1.44, "Pt": -1.68, "Zn": 0.12}, "charges_of_unlike_sites_e": {"Zn1": 0.25, "Zn2": -0.02}, "mean_basin_volumes_Å3": {"Ti": 9.8, "Pt": 22.6, "Zn": 12.9}}, "structure": {"cell": {"a": 6.15}, "sites": [["Ti", "4a", 0, 0, 0], ["Pt", "4c", 0.25, 0.25, 0.25], ["Zn", "4b", 0.5, 0.5, 0.5], ["Zn", "4d", 0.75, 0.75, 0.75]], "relaxed_in": "r²SCAN", "starting_structure": "a calculated one from the Open Quantum Materials Database"}, "ground_state": {"method": "r²SCAN", "program": "our DFT code", "energy_above_hull_meV_per_atom": 10, "magnetic_order": "none"}, "run_times": {"this_property": ["Our DFT code, r²SCAN single point with Bader charges (4 atoms, 15×15×15 k-mesh): 13 s on 4 vCPUs (AMD EPYC)."]}}